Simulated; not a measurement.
{"formula": "Sc3Fe2Si3", "space_group": "Cmcm", "property": "magnetic ordering temperature, exchange couplings and magnons", "method": {"name": "r²SCAN linear response, with a classical Monte Carlo", "program": "The DFT code and UppASD 6.0.2"}, "notes": ["The spins are turned slightly, with all the electrons free to relax, and the energy is mapped on E = −Σ J e·e over pairs of unit vectors, so a positive J favours parallel spins.", "The model leaves out anisotropy, which can hold a collinear order against a small gain.", "The Curie–Weiss temperature is much rougher than an ordering temperature, and can have the wrong sign where couplings compete.", "A coupling's neighbours are the number of such pairs that an atom of its first site has, on average.", "The remaining notes are on the crystal's structure and ground state.", "r²SCAN puts the magnetic metals Cr, Fe and Co too low in energy beside many of their compounds, so one that has been made can seem unstable, most of all where that element is among its competing phases.", "A non-collinear magnetic order, of which none was calculated, may be lower.", "r²SCAN can give a metal moments that are too large, or that the real one lacks, and can choose the wrong order."], "caution": "Some of these results are doubtful; see the notes after them.", "structure": {"cell": {"a": 3.964, "b": 9.934, "c": 13.013}, "sites": [["Sc", "4c", 0, 0.1347, 0.25], ["Sc", "8f", 0, 0.417, 0.1129], ["Fe", "8f", 0, 0.2849, 0.583], ["Si", "4c", 0, 0.8297, 0.25], ["Si", "8f", 0, 0.1137, 0.0403]], "relaxed_in": "r²SCAN", "starting_structure": "a calculated one from the Materials Project"}, "values": {"neel_temperature_K": null, "mean_field_temperature_K": null, "curie_weiss_temperature_K": -332, "model_keeps_the_order": false, "magnon_bandwidth_meV": null, "mean_spins_with_what_they_induce_μB": {"Fe": 1.25}, "chief_couplings": [{"pair": "Fe–Fe", "distance_Å": 3.01, "neighbours": 2, "spins": "opposed", "J_meV": -37.5}, {"pair": "Fe–Fe", "distance_Å": 3.96, "neighbours": 2, "spins": "parallel", "J_meV": -14.5}, {"pair": "Fe–Fe", "distance_Å": 4.35, "neighbours": 1, "spins": "opposed", "J_meV": -7.5}, {"pair": "Fe–Fe", "distance_Å": 5.35, "neighbours": 4, "spins": "parallel", "J_meV": 9.6}, {"pair": "Fe–Fe", "distance_Å": 6.06, "neighbours": 1, "spins": "opposed", "J_meV": -7.5}, {"pair": "Fe–Fe", "distance_Å": 6.22, "neighbours": 2, "spins": "opposed", "J_meV": -6.8}]}, "ground_state": {"method": "r²SCAN", "program": "dft", "energy_above_hull_meV_per_atom": 4, "magnetic_order": "antiferromagnetic"}, "notes_on_the_results": {"notes": ["In this calculation it is a metal.", "All of one atom's couplings add up to: Fe +99.6 meV. In such a sum each counts as positive where it favours this order. The model fades them out between 12 and 24 Å, and each sum is of the faded ones, though the chief couplings are given whole. In the model, parallel spins lie 93 meV per spin above this order, with the structure held.", "Cooled in UppASD, the model ends in another collinear order, 0.86 meV per spin below this order. That gain is 1.7% of the cooled state's energy. In that state the Fe–Fe pairs at 4.35 Å that are opposed in this order have a mean cosine of +1.00, and the Fe–Fe pairs at 8.88 Å that are opposed in this order have a mean cosine of +1.00.", "In a classical Monte Carlo (UppASD) the cooled state orders at 190 K, against 392 K in mean field. Since that state isn't the collinear order that was calculated, neither of its temperatures is given as a value. Couplings from small turns may not hold so far from the calculated order, so they suggest only that turning some spins would lower it. In one direction its order has next to no stiffness, since its layers or chains are hardly coupled or since couplings cancel, and a lone layer or chain of such spins never quite orders. So the Monte Carlo's figure is only an estimate: the temperature at which the order spreads across the finite sample that was simulated, or across one of its layers. Whether and where the real crystal orders would depend on its anisotropy and on quantum fluctuations, which are left out.", "The response is on a k-mesh of 432 points, with a smearing of 0.1 eV.", "A metal's distant couplings converge slowly. In our test on 142 metals of up to 16 atoms, by the force theorem, a k-mesh 1.5 times as fine, with the couplings faded out by 36 Å, changed the mean-field temperature by a median 1%. It changed those stiffnesses and magnon speeds that we would give as values by a median 3%, and one in ten by over 14%, and it reversed the order's stability against small turns in 9 of the metals."]}, "run_times": {"this_property": ["r²SCAN single point (16 atoms, 54 k-points, spin-polarised, light settings): 51 s on 4 vCPUs (AMD EPYC).", "r²SCAN single point with exchange couplings (16 atoms, 432 k-points, spin-polarised): 22 min on 60 vCPUs (Intel Xeon).", "UppASD, classical Heisenberg Monte Carlo temperature scan with the model's ground state (4 spins and 1,816 couplings per cell, supercells of some thousands of spins): 18 min on 2 vCPUs (AMD EPYC).", "Together these used 23 vCPU-hours."]}}